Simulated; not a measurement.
{"formula": "Tl3Ga9O2S13", "space_group": "P-6", "property": "Bader charges", "method": {"name": "r²SCAN, with Bader's analysis of the density", "program": "our DFT code", "known_error": "In our tests on over 100 crystals, our DFT code's and VASP's mean charges of an element differed by 0.01 e in the median, and by about 0.3 e at most, in perchlorates, where our DFT code's match a calculation with all the electrons."}, "notes": ["Sites are numbered by element in the order of the structure's list, and are given only where an element's atoms differ by 0.05 e or more.", "A Bader charge is not an oxidation state: in a salt it's usually smaller, and in an alloy it also counts how the atoms share the space.", "Our own script averages the atoms' charges, and gives any maximum of the density on a bond between two like atoms of a non-metal or metalloid to those atoms.", "The values leave out spin–orbit coupling.", "The remaining notes are on the crystal's structure and ground state.", "The gap in r²SCAN is typically 20 to 30% too narrow, by our tests.", "With spin–orbit coupling a gap in r²SCAN is usually too narrow, so it needn't be nearer the real one than the gap without."], "structure": {"cell": {"a": 9.643, "c": 7.443}, "sites": [["Tl", "1a", 0, 0, 0], ["Tl", "1b", 0, 0, 0.5], ["Tl", "1c", "1/3", "2/3", 0], ["Ga", "3k", 0.072, 0.4566, 0.5], ["Ga", "6l", 0.4421, 0.2458, 0.2348], ["O", "2i", "2/3", "1/3", 0.2361], ["S", "1d", "1/3", "2/3", 0.5], ["S", "3j", 0.3616, 0.3337, 0], ["S", "3k", 0.3852, 0.3388, 0.5], ["S", "6l", 0.0222, 0.3176, 0.2453]], "relaxed_in": "r²SCAN", "starting_structure": "a calculated one from the Materials Project"}, "values": {"mean_charges_e": {"Tl": 0.7, "Ga": 1.42, "O": -1.31, "S": -0.94}, "charges_of_unlike_sites_e": {"Tl1": 0.68, "Tl2": 0.66, "Tl3": 0.75, "Ga1": 1.32, "Ga2": 1.47, "S1": -0.99, "S2": -0.93, "S3": -0.97, "S4": -0.93}, "mean_basin_volumes_Å3": {"Tl": 31.0, "Ga": 11.6, "O": 14.9, "S": 28.6}}, "ground_state": {"method": "r²SCAN", "program": "our DFT code", "energy_above_hull_meV_per_atom": 7, "magnetic_order": "none"}, "run_times": {"this_property": ["Our DFT code, r²SCAN single point with Bader charges (27 atoms, 80 k-points): 18 s on 16 vCPUs (AMD EPYC)."]}}